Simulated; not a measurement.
{"formula": "ScSbTe", "space_group": "Pnma", "property": "effective masses", "method": {"name": "r²SCAN+rVV10 without spin–orbit coupling or phonons, as the bare bands' conductivity masses, averaged over each edge's carriers at 300 K", "program": "The DFT code and BoltzTraP2 26.3.1", "known_error": "Our tests don't cover masses that fail their checks, or that are from a gap under 0.1 eV."}, "notes": ["The remaining notes are on the crystal's structure and ground state.", "The ground state's two gaps alone don't show whether spin–orbit coupling has inverted the bands.", "Without spin–orbit coupling, a narrow gap in r²SCAN+rVV10 of a compound of Sb, Te, Hg or Tl can be too wide as well as too narrow."], "caution": "Some of these results are doubtful; see the notes after them.", "values": {"electron_mass_mₑ": null, "hole_mass_mₑ": null}, "structure": {"cell": {"a": 7.58, "b": 4.077, "c": 9.785}, "sites": [["Sc", "4c", 0.2292, 0.25, 0.1603], ["Sb", "4c", 0.1194, 0.25, 0.4552], ["Te", "4c", 0.0698, 0.25, 0.8467]], "relaxed_in": "r²SCAN+rVV10", "starting_structure": "a calculated one from the Alexandria database"}, "ground_state": {"method": "r²SCAN+rVV10", "program": "dft", "energy_above_hull_meV_per_atom": 65, "magnetic_order": "none"}, "notes_on_the_results": {"notes": ["Carrier masses, by BoltzTraP2 on the DFT code's bands in r²SCAN+rVV10 without spin–orbit coupling, whose gap is 0.09 eV. They are averaged over the carriers in all of a band edge's valleys at 300 K, with one relaxation time. Below, k is in the reciprocal axes of the conventional cell. The figures in these notes are only a guide, and aren't given as values.", "Electrons, whose edge lies at Γ: 0.35 mₑ along a, 0.72 along b and 0.74 along c, with a harmonic mean of 0.53. Their density-of-states mass, with all bands and valleys, is 0.54 mₑ. At the edge's own wavevector, the next band lies 0.75 eV higher. Among the states within 0.1 eV of the edge, that vertical distance falls to about 0.54 eV.", "Holes, whose edge lies at a point near k = (0.38, 0, 0): 0.20 mₑ along b, 0.30 along a and 1.81 along c, with a harmonic mean of 0.34. Their density-of-states mass, with all bands and valleys, is 0.73 mₑ. At the edge's own wavevector, the next band lies 0.57 eV lower. Among the states within 0.1 eV of the edge, that vertical distance falls to about 0.12 eV.", "With a gap under 0.1 eV the masses are unsure, since a slight error in the levels could close it, or change a light mass greatly."]}, "run_times": {"this_property": ["r²SCAN+rVV10 single point with band energies, 6 runs (12 atoms, 72 k-points): from 8 s (bands at 40 k-points) to 33 s (bands at 320 k-points) on 16 vCPUs (AMD EPYC), summing to 1.9 min.", "r²SCAN+rVV10 single point with band energies (12 atoms, 72 k-points, bands at 1 k-point): 16 s on 4 vCPUs (AMD EPYC).", "BoltzTraP2, band interpolation and Boltzmann transport (12 atoms, 4 bands, 691 irreducible k-points): 21 s on 4 vCPUs (AMD EPYC).", "Together these used 34 vCPU-minutes."]}}